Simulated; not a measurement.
{"formula": "Bi2CoAlO6", "space_group": "R3", "property": "surface energy and band edges", "of": {"face": "(0 1 -1 2)", "terminations": ["2 O, with 2 Bi at 0.21 Å beneath it as cut", "CoAlO2, with 2 O at 0.33 Å beneath it as cut"]}, "method": {"name": "r²SCAN+U (U = 2.3 eV on Co) on a slab", "program": "dft"}, "notes": ["The cut breaks 6.9 Bi–O (2.46 to 2.47 Å), 3.4 Al–O (1.88 Å) and 3.4 Co–O (1.92 Å) bonds per nm², besides 6.9 Bi–O (2.99 Å) contacts, for the two new faces together.", "The slab's two sides differ, so its energy and stress are their means, and any pair of numbers is in the order of the terminations.", "With a U, the d or f electrons at a face may have several states, and no other was sought.", "The slab is bare and stoichiometric. A learned potential (PET-OMat) chose its cut.", "The values leave out spin–orbit coupling.", "The remaining notes are on the crystal's structure and ground state.", "In a compound of low-spin Fe, Co or Ni without moments, the gap in r²SCAN+U can be too wide as well as too narrow."], "caution": "Some of these results are doubtful; see the notes after them.", "values": {"mean_surface_energy_J_per_m2": null, "ionisation_energy_eV": null, "electron_affinity_eV": null}, "structure": {"cell": {"a": 5.378, "c": 13.248}, "sites": [["Bi", "3a", 0, 0, 0], ["Bi", "3a", 0, 0, 0.4981], ["Al", "3a", 0, 0, 0.2277], ["Co", "3a", 0, 0, 0.723], ["O", "9b", 0.1233, 0.3438, 0.2986], ["O", "9b", 0.1236, 0.7761, 0.7988]], "relaxed_in": "r²SCAN+U (U = 2.3 eV on Co)", "starting_structure": "a guess, made by putting other elements into a known structure and scaling its cell", "slab": {"atoms": 50, "thickness_A": 19.0, "surface_cell": {"a": 5.38, "b": 5.4, "gamma": 90.0}}}, "ground_state": {"method": "r²SCAN+U", "program": "dft", "energy_above_hull_meV_per_atom": 89, "magnetic_order": "none"}, "notes_on_the_results": {"notes": ["As cut, the slab has an electric field inside, from a polar cut or from charge that passes between its sides, and it wasn't relaxed. Another termination of this face needn't have one. Such a field tilts a slab's levels, and makes its energy depend on its thickness. So its figures are unreliable, and none is given as a value."], "on_the_method": {"known_error": "None applies, since it gives no value."}}, "run_times": {"this_property": ["The learned potential PET-OMat, first guess at the structure, which DFT may not use (10 atoms): 8 s on 4 vCPUs (Intel Xeon).", "The learned potential PET-OMat, screening and relaxations of candidate slabs, 5 runs (at most 128 atoms): from 80 s (1 face) to 8.1 min (13 faces) on 16 vCPUs, summing to 15 min.", "r²SCAN+U single point, 23 runs: from 16 s (20 atoms, 72 k-points) to 16 min (160 atoms, 44 k-points, cell with vacuum) on 16 vCPUs, summing to 74 min.", "r²SCAN+U single point, 5 runs (10 atoms): from 16 s (96 k-points) to 24 s (112 k-points) on 4 vCPUs (Intel Xeon), summing to 1.7 min.", "r²SCAN+U relaxation in a fixed cell, 2 runs (cell with vacuum): 54 s (60 atoms, 6 k-points, 8 steps) and 4.2 min (100 atoms, 15 k-points, 7 steps) on 16 vCPUs (Intel Xeon).", "r²SCAN+U single point with band energies (100 atoms, 24 k-points, bands at 22 k-points, cell with vacuum): 7.3 min on 16 vCPUs (Intel Xeon).", "r²SCAN+U single point with band energies, 2 runs (10 atoms, bands at 1 k-point): 8 s (4×4×4 k-mesh) and 14 s (98 k-points) on 4 vCPUs (Intel Xeon).", "HSE06 single point with band energies (10 atoms, 98 k-points, bands at 3 k-points): 24 s on 16 vCPUs (Intel Xeon).", "HSE06 single point (60 atoms, 6 k-points, cell with vacuum): 3.5 min on 16 vCPUs (Intel Xeon).", "Together these used 28 vCPU-hours.", "These runs were for 7 cuts of its faces together."]}}